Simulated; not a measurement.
{"formula": "Pu2Br3F", "space_group": "C2/m", "property": "electric field gradients and quadrupole couplings", "method": {"name": "r²SCAN+U (U = 1 eV on Pu)", "program": "dft", "known_error": "In our tests on 74 crystals, none a known magnet or with a U, 83 quadrupole couplings lay typically 10% from the measured ones, but small ones can be far off, and in four salts with nearly degenerate d orbitals Fe's Mössbauer splittings were mostly 1.6 to 3 times too large."}, "notes": ["The gradients are for atoms at rest. Vzz is the tensor's principal value of largest size. A coupling is the size of eQVzz/h, for the isotope's tabulated quadrupole moment Q (Stone, IAEA, INDC(NDS)-0833, 2021). A site's number counts its element's sites in the structure's order.", "Spin–orbit coupling is left out, which can move the gradients at and beside Pu. In our tests it moved some heavy elements' by next to nothing, and Bi's in Bi₂Se₃ by over half.", "The gradients are those of the magnetic state, whose order, uneven filling of the orbitals or slight distortion can give a site a gradient or an asymmetry that the structure's symmetry forbids. Where it makes a site's atoms differ, the largest is given. An NQR line leaves out the hyperfine field of that order, which would split it.", "The remaining notes are on the crystal's structure and ground state.", "With spin–orbit coupling a gap in r²SCAN+U is usually too narrow, so it needn't be nearer the real one than the gap without.", "r²SCAN+U can choose the wrong magnetic order, or give one to a crystal that really has none."], "caution": "Some of these results are doubtful; see the notes after them.", "structure": {"cell": {"a": 14.956, "b": 4.388, "c": 11.82, "beta": 116.8}, "sites": [["Pu", "4i", 0.1437, 0, -0.0281], ["Pu", "4i", 0.2447, 0, 0.6791], ["Br", "4i", 0.0844, 0, 0.1886], ["Br", "4i", 0.366, 0, 0.2198], ["Br", "4i", 0.359, 0, 0.517], ["F", "4i", 0.3004, 0, 0.9197]], "relaxed_in": "r²SCAN+U (U = 1 eV on Pu)", "starting_structure": "a calculated one from the Alexandria database"}, "values": {"sites": {"Pu1": {"Vzz_1e21_V_per_m2": null}, "Pu2": {"Vzz_1e21_V_per_m2": null}, "Br1": {"Vzz_1e21_V_per_m2": 7.13, "asymmetry": 0.28, "Vzz_axis": "towards a neighbouring Pu", "isotope": "79Br", "quadrupole_coupling_size_MHz": 53.2, "highest_NQR_line_MHz": 27.0}, "Br2": {"Vzz_1e21_V_per_m2": -5.78, "asymmetry": 0.26, "Vzz_axis": "towards a neighbouring Pu", "isotope": "79Br", "quadrupole_coupling_size_MHz": 43.2, "highest_NQR_line_MHz": 21.8}, "Br3": {"Vzz_1e21_V_per_m2": -4.38, "asymmetry": 0.34, "Vzz_axis": "at 73° to its shortest bond (to Pu)", "isotope": "79Br", "quadrupole_coupling_size_MHz": 32.7, "highest_NQR_line_MHz": 16.6}, "F": {"Vzz_1e21_V_per_m2": -1.32, "asymmetry": 0.02}}}, "ground_state": {"method": "r²SCAN+U", "program": "dft", "energy_above_hull_meV_per_atom": 22, "magnetic_order": "ferromagnetic"}, "notes_on_the_results": {"notes": ["In 10²¹ V/m², Vzz comes out as +7.87 (asymmetry 0.13) at Pu1 and +8.98 (asymmetry 0.68) at Pu2. That isn't given as a value, since the f shell may be partly filled, and this calculation can't be relied on for which of its orbitals are filled.", "By Löwdin's projections, Br1's p orbital along the axis of Vzz holds 1.72 electrons, and the two across it 1.79 each on average; Br2's p orbital along the axis of Vzz holds 1.79 electrons, and the two across it 1.75 each on average; Br3's p orbital along the axis of Vzz holds 1.81 electrons, and the two across it 1.76 each on average. These counts move charge from anions to cations, so they compare only between sites with like neighbours, and to about 0.03 electron. In our tests an imbalance of under 0.2 electron followed the gradient poorly.", "The remaining notes are on the crystal's structure and ground state.", "The crystal's relaxation moved far from the starting structure.", "The lowest calculated mixture of competing phases rests on the fitted energy of Pu, with which that metal's compounds can be off by 1 eV for each of its atoms. Alloys and other metal-rich compounds of Pu are left out in r²SCAN+U, and one of them might lower the mixture.", "The ground state's moments on plutonium are the spins alone, without the orbital moments that spin–orbit coupling brings. The real moments on plutonium, and their order, may be quite different, or they may vanish.", "The electrons with a U may settle in several states, and this is the lowest that a search found in this cell."]}, "run_times": {"this_property": ["r²SCAN+U single point with electric field gradients (12 atoms, 120 k-points, spin-polarised): 2.2 min on 16 vCPUs (Intel Xeon).", "r²SCAN+U single point (12 atoms, 120 k-points, spin-polarised): 1.8 min on 16 vCPUs (Intel Xeon).", "Together these used 64 vCPU-minutes."]}}